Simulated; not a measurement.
{"formula": "RbCdP", "space_group": "P-6m2", "property": "band gap", "method": {"name": "HSE06, without phonons or spin–orbit coupling, but for the values that name the coupling", "program": "dft", "known_error": "In our tests on 27 semiconductors to which it gave under 1 eV, HSE06 missed the measured gap by 0.2 eV on average."}, "caution": "The crystal's structure or ground state is in some doubt; see the notes after the results.", "structure": {"cell": {"a": 4.389, "c": 5.318}, "sites": [["Rb", "1a", 0, 0, 0], ["Cd", "1d", "1/3", "2/3", 0.5], ["P", "1f", "2/3", "1/3", 0.5]], "relaxed_in": "r²SCAN+rVV10", "starting_structure": "a calculated one from the Alexandria database"}, "values": {"band_gap_eV": 0.89, "gap_type": "indirect", "valence_top_at": "A", "conduction_bottom_at": "Γ", "least_direct_gap_eV": 1.0, "least_direct_gap_at": "Γ", "band_gap_with_spin_orbit_eV": 0.88}, "ground_state": {"method": "r²SCAN+rVV10", "program": "dft", "energy_above_hull_meV_per_atom": 22, "band_gap_eV": 0.53, "magnetic_order": "none"}, "notes_on_the_results": {"notes": ["The gap with spin–orbit coupling is HSE06's, less the 0.01 eV that the coupling takes from the gap in r²SCAN on this structure.", "The remaining notes are on the crystal's structure and ground state.", "The crystal lies 22 meV per atom above another structure of this formula, one from Alexandria in space group P4/nmm."]}, "run_times": {"this_property": ["HSE06 single point with band energies (3 atoms, 180 k-points, bands at 1 k-point): 16 s on 16 vCPUs (Intel Xeon).", "r²SCAN single point, 2 runs (3 atoms): 7 s (135 k-points) and 7 s (567 k-points) on 4 vCPUs (Intel Xeon).", "r²SCAN single point with band energies, 2 runs (3 atoms, 294 k-points): 6 s (bands at 6 k-points) and 16 s (bands at 115 k-points) on 4 vCPUs (Intel Xeon).", "r²SCAN+SOC single point with band energies (3 atoms, 180 k-points, with a search for the band edges over many further k-points): 49 s on 4 vCPUs (Intel Xeon).", "Together these used 9.9 vCPU-minutes.", "Of these, the runs added for a study of the band edges with spin–orbit coupling (methods run: r²SCAN, r²SCAN+SOC) used 5.7 vCPU-minutes.", "A calculation may also rest on runs that weren't added for it."]}}